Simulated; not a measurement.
{"formula": "Sr3Pt7Al2", "space_group": "R-3m", "property": "optical response and colour of a metal", "method": {"name": "r²SCAN", "program": "dft", "known_error": "In our tests on 21 metals, its reflectance near 633 nm missed the measured one by 4 percentage points in the median, but by 19 to 28 in copper, TiN and AuAl₂, and in an earlier test by 38 in VN."}, "notes": ["The spectrum is that of independent particles, without local fields or spin–orbit coupling. The free electrons' damping isn't calculated, but taken as 0.1 eV. The transitions between bands are smeared by 0.1 eV, and their lifetimes, which would smooth peaks and dips, are left out.", "A reflectance is a flat surface's at normal incidence, and the colour is that of its mirror reflection in daylight. They and ε are means over polarisations. The film is free-standing and has that mean ε, and the sunlight is AM1.5G. The sphere is far smaller than the wavelength, and a value for a range is a mean over photon energy.", "The lowest plasmon is taken as the first energy at which ε₁ rises through zero with an ε₂ under 2, or under 5 if that zero is sharp. The strongest peak of energy loss can lie far higher. Over 8 eV ε₁ often grazes zero, so the plasmon can be many eV wide, and another zero could have counted. Its energy hasn't been tested against measurement."], "values": {"unscreened_plasma_energy_of_free_electrons_eV": 3.33, "least_unscreened_plasma_energy_over_polarisations_eV": 2.93, "polarisation_of_plasmon_and_onset": "along c", "lowest_plasmon_eV": 21.48, "interband_onset_eV": null, "reflectance_percent": {"450 nm": 57, "550 nm": 60, "633 nm": 57, "650 nm": 58}, "permittivity_at_633_nm": {"ε1": -4.4, "ε2": 17}, "interband_ε2": {"0.5 eV": 71, "0.75 eV": 59, "1 eV": 39, "1.25 eV": 42, "1.5 eV": 26, "2 eV": 17, "3 eV": 9.0, "5 eV": 4.9}, "plasmonic_quality_−ε1/ε2_at_633_nm": 0.26, "colour_CIELAB": {"L*": 81, "a*": -3, "b*": 2, "C*": 4}, "sunlight_absorbed_by_an_opaque_piece_percent": 38, "daylight_through_a_10_nm_film_percent": 25, "width_of_hyperbolic_range_eV": 0.0, "absorption_of_a_small_sphere_in_water_um2_per_um3": {"400 to 700 nm": 20, "700 to 1350 nm": 4.7}, "mean_interband_ε2_from_800_to_2500_nm": 46}, "structure": {"cell": {"a": 5.636, "c": 25.147}, "sites": [["Sr", "3a", 0, 0, 0], ["Sr", "6c", 0, 0, 0.1409], ["Pt", "3b", 0, 0, 0.5], ["Pt", "18h", 0.1657, 0.8343, 0.4093], ["Al", "6c", 0, 0, 0.3327]], "relaxed_in": "r²SCAN", "starting_structure": "a guess, made by putting other elements into another crystal's structure, and relaxing or resizing it with learned potentials"}, "ground_state": {"method": "r²SCAN", "program": "dft", "energy_above_hull_meV_per_atom": 0, "magnetic_order": "none"}, "notes_on_the_results": {"notes": ["The free electrons' plasma energy is 3.33 eV (2.9 across c and 4.0 along c). The plasmon is given for light polarised along c, where the crystal conducts best. That polarisation's ε₁ first rises through zero at 4.76 eV, but with an ε₂ of 4.6 that is too damped to count as a plasmon. With such a loss a zero counts only if its width is under a fifth of its energy, and this one's width is 4.54 eV. The lowest zero that is sharp, or has little loss, is the plasmon at 21.48 eV.", "For light polarised along c, the ε₂ of the transitions between bands is already over 1 at 0.3 eV, the lowest energy that is looked at, so no onset is given. A clear window, in which it stays under 1 just above the plasmon, is looked for only where the plasmon lies under 5 eV.", "At 633 nm, by axis, ε is 0.91 + 17i across c and −15 + 16i along c. Depending on the polarisation, it reflects 50% across c and 72% along c, a contrast of 22 points.", "The absorption of a small sphere of it in water has no strong, clear peak between 0.5 and 5 eV, but rises to 65 μm² per μm³ by 5 eV. The sphere's plasmon needs ε₁ near −3.5 and a small ε₂.", "From 4.28 eV to 4.76 eV, ε₁ is negative for one polarisation and positive for another, and that is the widest of several such stretches. But to count as hyperbolic it has to be larger in size than ε₂ in both, and no such range is 0.05 eV wide. Within that stretch it comes nearest at 4.64 eV, where ε is 0.47 + 5.4i across c and −0.42 + 4.6i along c."]}, "run_times": {"this_property": ["r²SCAN single point with independent-particle optics (12 atoms, 256 k-points, 199 bands, k·p interpolation between the k-points): 2.3 min on 4 vCPUs (AMD EPYC)."]}}